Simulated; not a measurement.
{"series": "Loss of X from BiMe2X as a radical, in the gas", "what_changes": "the ligand X", "about": "These values are gathered from the members' own records, and the series may have further members that aren't given here. A pair of members is compared in the methods that have both. The methods disagree on it if two put it in opposite orders, each by more than any stated margin, and it's otherwise too close to tell if one is within that margin. Signs are counted likewise. A percentage is null where the mean size is within the margin. Agreement between methods doesn't show that they're right.", "quantities": [{"quantity": "the reaction's enthalpy at 298 K, in kJ/mol", "methods_and_checks": ["Single points, in Gaussian bases, on PBE0-D3(BJ) structures, with shared vibrational and spin–orbit terms. CCSD(T) is in a triple-zeta basis, with MP2's correction to quadruple zeta. A member may never have been made. The check that follows covers only the members that are marked as within it. On 36 measured main-group bond enthalpies (nearly all to H, halogens or alkyls, and none of them to Ga or In), ωB97M-V is off by a mean of 10 kJ/mol (3.1%), and passes the marks that were set beforehand."], "members": [{"member": "BiHMe2 (X = H)", "ωB97M-V": 245.5, "PBE0-D3(BJ)": 240.3, "r²SCAN-D4": 241.9, "ωB97M(2)": 247.6, "CCSD(T)": 248.7}, {"member": "BiMe3 (X = Me)", "ωB97M-V": 213.4, "PBE0-D3(BJ)": 211.0, "r²SCAN-D4": 195.4, "ωB97M(2)": 219.3, "CCSD(T)": 214.6}, {"member": "BiMe2Et (X = Et)", "ωB97M-V": 197.1, "PBE0-D3(BJ)": 193.6, "r²SCAN-D4": 178.0, "ωB97M(2)": 205.7, "CCSD(T)": 203.6}, {"member": "BiMe2(nPr) (X = nPr, propyl)", "ωB97M-V": 199.9, "PBE0-D3(BJ)": 196.3, "r²SCAN-D4": 181.0, "ωB97M(2)": 209.0, "CCSD(T)": 207.0}, {"member": "BiMe2(iPr) (X = iPr, isopropyl)", "ωB97M-V": 186.7, "PBE0-D3(BJ)": 181.3, "r²SCAN-D4": 166.1, "ωB97M(2)": 197.7, "CCSD(T)": 197.2}, {"member": "BiMe2(iBu) (X = iBu, isobutyl)", "ωB97M-V": 203.5, "PBE0-D3(BJ)": 199.4, "r²SCAN-D4": 183.6, "ωB97M(2)": 211.9, "CCSD(T)": 210.0}, {"member": "BiMe2(tBu) (X = tBu, tert-butyl)", "ωB97M-V": 179.7, "PBE0-D3(BJ)": 171.0, "r²SCAN-D4": 155.8, "ωB97M(2)": 192.0, "CCSD(T)": 192.7}, {"member": "BiMe2(CF3) (X = CF3, trifluoromethyl)", "ωB97M-V": 227.5, "PBE0-D3(BJ)": 211.9, "r²SCAN-D4": 207.0, "ωB97M(2)": 227.5, "CCSD(T)": 225.0}, {"member": "BiMe2Ph (X = Ph)", "ωB97M-V": 254.9, "PBE0-D3(BJ)": 248.9, "r²SCAN-D4": 231.7, "ωB97M(2)": 264.8, "CCSD(T)": 260.0}, {"member": "BiMe2(SiH3) (X = SiH3, silyl)", "ωB97M-V": 219.5, "PBE0-D3(BJ)": 218.0, "r²SCAN-D4": 204.8, "ωB97M(2)": 222.5, "CCSD(T)": 218.1}, {"member": "BiMe2(SiMe3) (X = SiMe3, trimethylsilyl)", "ωB97M-V": 228.7, "PBE0-D3(BJ)": 222.6, "r²SCAN-D4": 208.1, "ωB97M(2)": 231.7, "CCSD(T)": 228.7}, {"member": "BiMe2F (X = F)", "ωB97M-V": 419.7, "PBE0-D3(BJ)": 410.8, "r²SCAN-D4": 423.2, "ωB97M(2)": 420.4, "CCSD(T)": 414.6}, {"member": "BiMe2Cl (X = Cl)", "ωB97M-V": 327.9, "PBE0-D3(BJ)": 329.4, "r²SCAN-D4": 330.5, "ωB97M(2)": 327.0, "CCSD(T)": 320.0}, {"member": "BiMe2Br (X = Br)", "ωB97M-V": 268.6, "PBE0-D3(BJ)": 281.2, "r²SCAN-D4": 281.7, "ωB97M(2)": 279.5, "CCSD(T)": 275.3}, {"member": "BiMe2I (X = I)", "ωB97M-V": 208.5, "PBE0-D3(BJ)": 225.3, "r²SCAN-D4": 220.1, "ωB97M(2)": 223.1, "CCSD(T)": 219.2}, {"member": "BiMe2(NCO) (X = NCO, isocyanato)", "ωB97M-V": 307.5, "PBE0-D3(BJ)": 309.6, "r²SCAN-D4": 302.0, "ωB97M(2)": 317.5, "CCSD(T)": 309.9}, {"member": "BiMe2(NH2) (X = NH2, amido)", "ωB97M-V": 232.6, "PBE0-D3(BJ)": 228.1, "r²SCAN-D4": 220.7, "ωB97M(2)": 239.8, "CCSD(T)": 233.2}, {"member": "BiMe2(NHMe) (X = NHMe, methylamido)", "ωB97M-V": 201.2, "PBE0-D3(BJ)": 195.6, "r²SCAN-D4": 186.0, "ωB97M(2)": 210.9, "CCSD(T)": 207.7}, {"member": "BiMe2(NHtBu) (X = NHtBu, tert-butylamido)", "ωB97M-V": 208.2, "PBE0-D3(BJ)": 202.1, "r²SCAN-D4": 192.4, "ωB97M(2)": 218.7, "CCSD(T)": 215.3}, {"member": "BiMe2(NMe2) (X = NMe2, dimethylamido)", "ωB97M-V": 177.2, "PBE0-D3(BJ)": 171.2, "r²SCAN-D4": 160.6, "ωB97M(2)": 189.0, "CCSD(T)": 187.3}, {"member": "BiMe2(NEtMe) (X = NEtMe, ethylmethylamido)", "ωB97M-V": 173.4, "PBE0-D3(BJ)": 167.5, "r²SCAN-D4": 158.3, "ωB97M(2)": 186.2, "CCSD(T)": 186.6}, {"member": "BiMe2(NEt2) (X = NEt2, diethylamido)", "ωB97M-V": 170.1, "PBE0-D3(BJ)": 164.1, "r²SCAN-D4": 153.8, "ωB97M(2)": 182.7, "CCSD(T)": 183.4}, {"member": "BiMe2(NiPr2) (X = NiPr2, diisopropylamido)", "ωB97M-V": 171.9, "PBE0-D3(BJ)": 164.4, "r²SCAN-D4": 149.9, "ωB97M(2)": 181.8, "CCSD(T)": 179.1}, {"member": "BiMe2(hmds) (X = hmds, bis(trimethylsilyl)amido)", "ωB97M-V": 251.7, "PBE0-D3(BJ)": 244.6, "r²SCAN-D4": 228.3, "ωB97M(2)": 262.3, "CCSD(T)": 261.8}, {"member": "BiMe2(OH) (X = OH, hydroxo)", "ωB97M-V": 302.7, "PBE0-D3(BJ)": 296.1, "r²SCAN-D4": 299.7, "ωB97M(2)": 310.6, "CCSD(T)": 304.8}, {"member": "BiMe2(OMe) (X = OMe, methoxo)", "ωB97M-V": 243.9, "PBE0-D3(BJ)": 234.6, "r²SCAN-D4": 233.2, "ωB97M(2)": 254.9, "CCSD(T)": 254.6}, {"member": "BiMe2(OEt) (X = OEt, ethoxo)", "ωB97M-V": 244.5, "PBE0-D3(BJ)": 234.9, "r²SCAN-D4": 233.4, "ωB97M(2)": 257.0, "CCSD(T)": 257.5}, {"member": "BiMe2(OiPr) (X = OiPr, isopropoxo)", "ωB97M-V": 253.4, "PBE0-D3(BJ)": 244.2, "r²SCAN-D4": 243.0, "ωB97M(2)": 265.6, "CCSD(T)": 265.0}, {"member": "BiMe2(OtBu) (X = OtBu, tert-butoxo)", "ωB97M-V": 254.4, "PBE0-D3(BJ)": 244.9, "r²SCAN-D4": 243.2, "ωB97M(2)": 266.4, "CCSD(T)": 266.1}, {"member": "BiMe2(OSiMe3) (X = OSiMe3, trimethylsiloxo)", "ωB97M-V": 319.4, "PBE0-D3(BJ)": 310.0, "r²SCAN-D4": 306.4, "ωB97M(2)": 330.8, "CCSD(T)": 330.2}, {"member": "BiMe2(SH) (X = SH, sulfanyl)", "ωB97M-V": 245.2, "PBE0-D3(BJ)": 249.5, "r²SCAN-D4": 244.3, "ωB97M(2)": 248.8, "CCSD(T)": 243.4}, {"member": "BiMe2(SMe) (X = SMe, methanethiolato)", "ωB97M-V": 220.1, "PBE0-D3(BJ)": 223.3, "r²SCAN-D4": 216.7, "ωB97M(2)": 225.7, "CCSD(T)": 222.8}], "agreement": {"margin": 4.0, "all methods": {"on_each_member's_sign": {"agree": 32, "disagree": 0}, "on_each_pair's_order": {"agree": 436, "disagree": 23, "too_close_to_tell": 37}}, "PBE0-D3(BJ) against ωB97M-V": {"on_each_member's_sign": {"agree": 32, "disagree": 0}, "on_each_pair's_order": {"agree": 452, "disagree": 8, "too_close_to_tell": 36}, "mean_difference": -4.15, "mean_absolute_difference_as_percent_of_the_mean_size": 2.8, "mean_absolute_difference_in_changes_between_members_as_percent_of_their_mean_size": 11.3}, "r²SCAN-D4 against ωB97M-V": {"on_each_member's_sign": {"agree": 32, "disagree": 0}, "on_each_pair's_order": {"agree": 444, "disagree": 12, "too_close_to_tell": 40}, "mean_difference": -11.8, "mean_absolute_difference_as_percent_of_the_mean_size": 5.8, "mean_absolute_difference_in_changes_between_members_as_percent_of_their_mean_size": 19.0}, "ωB97M(2) against ωB97M-V": {"on_each_member's_sign": {"agree": 32, "disagree": 0}, "on_each_pair's_order": {"agree": 463, "disagree": 0, "too_close_to_tell": 33}, "mean_difference": 8.43, "mean_absolute_difference_as_percent_of_the_mean_size": 3.6, "mean_absolute_difference_in_changes_between_members_as_percent_of_their_mean_size": 8.1}, "CCSD(T) against ωB97M-V": {"on_each_member's_sign": {"agree": 32, "disagree": 0}, "on_each_pair's_order": {"agree": 461, "disagree": 2, "too_close_to_tell": 33}, "mean_difference": 5.78, "mean_absolute_difference_as_percent_of_the_mean_size": 2.9, "mean_absolute_difference_in_changes_between_members_as_percent_of_their_mean_size": 11.5}}}, {"quantity": "the length of the bond that breaks, in Å", "methods_and_checks": ["Relaxed in PBE0-D3(BJ), in the DFT code. On 33 measured gas-phase bond lengths, PBE0-D3(BJ) is off by a mean of 0.009 Å (0.5%), and passes the marks that were set beforehand."], "members": [{"member": "BiHMe2 (X = H)", "PBE0-D3(BJ)": 1.794}, {"member": "BiMe3 (X = Me)", "PBE0-D3(BJ)": 2.251}, {"member": "BiMe2Et (X = Et)", "PBE0-D3(BJ)": 2.262}, {"member": "BiMe2(nPr) (X = nPr, propyl)", "PBE0-D3(BJ)": 2.26}, {"member": "BiMe2(iPr) (X = iPr, isopropyl)", "PBE0-D3(BJ)": 2.274}, {"member": "BiMe2(iBu) (X = iBu, isobutyl)", "PBE0-D3(BJ)": 2.273}, {"member": "BiMe2(tBu) (X = tBu, tert-butyl)", "PBE0-D3(BJ)": 2.299}, {"member": "BiMe2(CF3) (X = CF3, trifluoromethyl)", "PBE0-D3(BJ)": 2.311}, {"member": "BiMe2Ph (X = Ph)", "PBE0-D3(BJ)": 2.242}, {"member": "BiMe2(SiH3) (X = SiH3, silyl)", "PBE0-D3(BJ)": 2.654}, {"member": "BiMe2(SiMe3) (X = SiMe3, trimethylsilyl)", "PBE0-D3(BJ)": 2.665}, {"member": "BiMe2F (X = F)", "PBE0-D3(BJ)": 2.032}, {"member": "BiMe2Cl (X = Cl)", "PBE0-D3(BJ)": 2.463}, {"member": "BiMe2Br (X = Br)", "PBE0-D3(BJ)": 2.612}, {"member": "BiMe2I (X = I)", "PBE0-D3(BJ)": 2.818}, {"member": "BiMe2(NCO) (X = NCO, isocyanato)", "PBE0-D3(BJ)": 2.156}, {"member": "BiMe2(NH2) (X = NH2, amido)", "PBE0-D3(BJ)": 2.149}, {"member": "BiMe2(NHMe) (X = NHMe, methylamido)", "PBE0-D3(BJ)": 2.146}, {"member": "BiMe2(NHtBu) (X = NHtBu, tert-butylamido)", "PBE0-D3(BJ)": 2.152}, {"member": "BiMe2(NMe2) (X = NMe2, dimethylamido)", "PBE0-D3(BJ)": 2.153}, {"member": "BiMe2(NEtMe) (X = NEtMe, ethylmethylamido)", "PBE0-D3(BJ)": 2.181}, {"member": "BiMe2(NEt2) (X = NEt2, diethylamido)", "PBE0-D3(BJ)": 2.179}, {"member": "BiMe2(NiPr2) (X = NiPr2, diisopropylamido)", "PBE0-D3(BJ)": 2.138}, {"member": "BiMe2(hmds) (X = hmds, bis(trimethylsilyl)amido)", "PBE0-D3(BJ)": 2.175}, {"member": "BiMe2(OH) (X = OH, hydroxo)", "PBE0-D3(BJ)": 2.086}, {"member": "BiMe2(OMe) (X = OMe, methoxo)", "PBE0-D3(BJ)": 2.079}, {"member": "BiMe2(OEt) (X = OEt, ethoxo)", "PBE0-D3(BJ)": 2.078}, {"member": "BiMe2(OiPr) (X = OiPr, isopropoxo)", "PBE0-D3(BJ)": 2.085}, {"member": "BiMe2(OtBu) (X = OtBu, tert-butoxo)", "PBE0-D3(BJ)": 2.089}, {"member": "BiMe2(OSiMe3) (X = OSiMe3, trimethylsiloxo)", "PBE0-D3(BJ)": 2.076}, {"member": "BiMe2(SH) (X = SH, sulfanyl)", "PBE0-D3(BJ)": 2.528}, {"member": "BiMe2(SMe) (X = SMe, methanethiolato)", "PBE0-D3(BJ)": 2.518}]}]}